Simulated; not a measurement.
{"formula": "MgZr2S4", "space_group": "P2/m", "property": "Bader charges", "method": {"name": "r²SCAN, with Bader's analysis of the density", "program": "our DFT code", "known_error": "In our tests on over 100 crystals, our DFT code's and VASP's mean charges of an element differed by 0.01 e in the median, and by about 0.3 e at most, in perchlorates, where our DFT code's match a calculation with all the electrons."}, "notes": ["Sites are numbered by element in the order of the structure's list, and are given only where an element's atoms differ by 0.05 e or more.", "A Bader charge is not an oxidation state: in a salt it's usually smaller, and in an alloy it also counts how the atoms share the space.", "Our own script averages the atoms' charges, and gives any maximum of the density on a bond between two like atoms of a non-metal or metalloid to those atoms.", "Electrons between the atoms, as in an electride, count as an atom's unless the density has a maximum there."], "values": {"mean_charges_e": {"Mg": 1.7, "Zr": 1.92, "S": -1.38}, "charges_of_unlike_sites_e": {"Zr1": 1.87, "Zr2": 1.96, "S1": -1.32, "S2": -1.45}, "mean_basin_volumes_Å3": {"Mg": 5.7, "Zr": 13.2, "S": 27.3}}, "structure": {"cell": {"a": 6.182, "b": 3.611, "c": 6.333, "beta": 90.89}, "sites": [["Mg", "1a", 0, 0, 0], ["Zr", "1c", 0, 0, 0.5], ["Zr", "1h", 0.5, 0.5, 0.5], ["S", "2m", 0.3309, 0, 0.2567], ["S", "2n", 0.1686, 0.5, 0.7557]], "relaxed_in": "r²SCAN", "starting_structure": "a calculated one from the Alexandria database"}, "ground_state": {"method": "r²SCAN", "program": "our DFT code", "energy_above_hull_meV_per_atom": 74, "magnetic_order": "none"}, "run_times": {"this_property": ["Our DFT code, r²SCAN single point with Bader charges (7 atoms, 600 k-points): 15 s on 4 vCPUs (AMD EPYC)."]}}